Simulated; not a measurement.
{"material": "amorphous Ga₂₈Se₇₂", "family": "selector and phase-change alloys", "design": {"base": "Se", "second": "Ga", "second_percent": 28, "third": null, "third_percent": 0, "fourth": null, "fourth_percent": 0}, "nominal_atomic_percent": {"Ga": 28.0, "Se": 72.0}, "method": "A learned potential (a NEP) made 4 melts of about 100 atoms at 1400 K. The DFT code then cooled them on r²SCAN+rVV10's own forces, from 1200 to 300 K at 14 K/ps under 0.3 GPa, at Γ, with large-core PAW datasets, a cutoff of 300 eV, a smearing of 0.15 eV, steps of 10 fs and a loose convergence of the electrons. It then relaxed the atoms and the volume at 0 K, with its usual datasets. The load was chosen to bring six trial glasses near their measured densities when a learned potential cooled them. So fast a quench leaves more disorder than a real glass has, and the composition may really crystallise or unmix. The DFT code calculated the cells in r²SCAN+rVV10 at Γ, without spin. A cell counts as relaxed if no force is over 0.15 eV/Å. A learned potential proposes how the ions follow a strain or a field, and directions in which it slides are pinned. That can leave one cell's modulus a fifth too high. The moduli are Voigt's averages, an upper bound. Neighbours are counted within 0.4 Å of the sum of their covalent radii but not across four-membered rings, and their means are over the atoms. The mean bond length averages each kind of bond's median. The formation energy is from the elements' crystals, in the same build and at the same cutoff but on their own k-meshes, with no correction. The electrons' responses are plain r²SCAN's. ε∞ and the Born charges are by perturbation theory, on a shifted 2×2×2 mesh. The spectrum is the DFT code's, of independent electrons on a 2×2×2 mesh, with the empty bands raised by HSE06's shift. Tauc's line is fitted where α is 100,000 to 400,000 per cm. The index is at 1550 nm, from that spectrum alone. The index leaves out the defects' absorption, below the Tauc gap or under 0.25 eV in r²SCAN. From that cut up to the foot of the range of Tauc's fit, or to 0.2 eV above the cut if that is higher, ε₂ is capped by a curve of Tauc's form, (1 − cut/E)², which is scaled to meet the spectrum there, so that ε₂ falls to zero with no step. That shape is a choice. The index's standard error holds the cut and the cap still. A nearly gapless cell's index can be a fifth from the others'. The gap between a cell's HSE06 levels is left out where its gap at Γ in r²SCAN+rVV10 is under 0.25 eV, as such a cell may have a lower state with spin.", "check_against_measurements": "None of these values has been checked against measurements.", "density_g_per_cm3": {"mean": 4.498, "standard_error": 0.028, "cells": 4}, "youngs_modulus_gpa": null, "refractive_index": {"mean": 2.587, "standard_error": 0.002, "cells": 4}, "static_dielectric_constant": {"mean": 10.789, "standard_error": 0.198, "cells": 3}, "tauc_gap_ev": {"mean": 1.653, "standard_error": 0.048, "cells": 4}, "mean_coordination": {"mean": 2.86, "standard_error": 0.014, "cells": 4}, "mean_bond_length_angstrom": {"mean": 2.422, "standard_error": 0.003, "cells": 4}, "formation_energy_ev_per_atom": {"mean": -0.372, "standard_error": 0.002, "cells": 4}, "reuss_lower_bound_on_youngs_modulus_gpa": null, "neighbours": {"Ga": {"Se": {"number": 4.018, "median_distance_angstrom": 2.433}}, "Se": {"Ga": {"number": 1.562, "median_distance_angstrom": 2.433}, "Se": {"number": 0.847, "median_distance_angstrom": 2.382}}}, "spectrum": {"note": "Near and below the gap it includes the defect states that so fast a quench leaves. There one cell's transition can dominate, and so coarse a mesh can exaggerate it. Points that those lowest transitions dominate are left out.", "photon_energy_ev": [1.2, 1.7, 2.2, 2.7, 3.2, 3.7, 4.2, 4.7], "epsilon_2": [0.44, 0.537, 1.681, 3.587, 5.609, 6.555, 7.015, 6.884]}, "each_cells_hse06_gap_between_levels_at_gamma_ev": [1.112, 1.82, null, 1.752], "hse06_shift_of_the_spectrum_ev": 0.546, "each_cells_refractive_index": [2.593, 2.586, 2.582, 2.588], "notes_on_the_results": {"why_null": "Values of youngs_modulus_gpa and reuss_lower_bound_on_youngs_modulus_gpa that aren't known to be sound are left out.", "remarks": ["Cell 3 gave no response to a field. Its gap in r²SCAN is under 0.25 eV, at Γ or on a 2×2×2 mesh, which is too narrow for a response to a field.", "HSE06's highest filled and lowest empty levels at Γ may be a defect's.", "HSE06's shift is how much further apart it puts the six levels on each side of the gap, on average, than r²SCAN does.", "Tauc's line is fitted to the cells' mean r²SCAN spectrum of independent electrons, raised by HSE06's shift, where α is 100,000 to 400,000 cm⁻¹.", "The cells that have a spectrum have a mean density of 4.498 g/cm³.", "The index depends on the place and the shape of its cut. With a linear ramp from 0.2 eV below the cut to 0.2 eV above it, in place of the cap, it would be 2.601."]}, "run_times": ["melt and quench on a learned NEP in LAMMPS, and an anneal on PET-MAD-S 1.6, of which only 4 hot melts are used here, 6 runs (100 atoms): 808 to 956 s each on 4 vCPUs (AMD EPYC, Intel Xeon).", "r²SCAN+rVV10 dynamics in the DFT code, for one of a quench's four stages, 16 runs (100 atoms): 177 to 235 s each on one H100.", "r²SCAN+rVV10 relaxation, 4 runs (100 atoms): 364 to 425 s each on 8 vCPUs (Intel Xeon).", "r²SCAN optical spectrum and HSE06 levels in the DFT code, 4 runs (100 atoms): 97 to 130 s each on 16 vCPUs (AMD EPYC).", "r²SCAN+rVV10 elastic constants in the DFT code, with the ions' moves proposed by the learned potential PET-MAD-S 1.6, 4 runs (100 atoms): 171 to 359 s each on 16 vCPUs (AMD EPYC, Intel Xeon).", "r²SCAN response to a field in the DFT code, 3 runs (100 atoms): 21 to 30 s each on one H100.", "r²SCAN+rVV10 force constants in the DFT code, along moves proposed by the learned potential PET-MAD-S 1.6, 3 runs (100 atoms): 134 to 177 s each on 16 vCPUs (AMD EPYC)."]}